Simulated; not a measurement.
{"formula": "La4MgAg", "space_group": "P4/mmm", "property": "orbital make-up of the electronic states", "method": {"name": "r²SCAN, with Löwdin's projections of the states", "program": "our DFT code", "known_error": "In our tests on 61 crystals, our DFT code and VASP agreed within 0.05 eV on a centre and 1 point on a share nine times in ten, but another choice of orbitals often changes a share by 10 to 60% of itself, and typically moves a centre by 0.1 eV, or by 0.3 for an early metal's d and 0.7 for a metal's p."}, "notes": ["Our DFT code projects the states on free atoms' orbitals, made orthogonal by Löwdin's method, and our own script averages over energy, so counts and shares are approximate.", "A shell's centre is the mean energy of the middle 80% of its filled states, over all its element's atoms, and its marks are the means around their 10% and 90% points. Its count includes its share of the bonds, so a formally empty shell has one too.", "Energies are from the Fermi level, and states are counted down to −12 eV, or −17 for La 5d. A shell may have gaps between its marks, so its centre is a mean and needn't be a level. Weight in a distant band can pull a mark far out, and the centre too.", "Densities of states are of both spins, and are converged to about 5%, except beside narrow peaks and in dips. Those at the Fermi level are averaged over about 0.1 eV, so beside a steep edge they take in its tail.", "The rest of the states lies in shells that aren't named, such as most elements' outer s, or in no orbital, as between the atoms. Most metals' empty p shells aren't projected on, so their neighbours' counts and shares take in part of that weight.", "The d shell of La is wide enough to take in part of the neighbours' states, so its weight in the filled states and at the Fermi level can be too high.", "The f shell of La is empty in the free atom, so its count is mixed in from other states, and its weight in the filled states and at the Fermi level depends much on the projection.", "The remaining notes are on the crystal's structure and ground state.", "r²SCAN can give a metal moments that are too large, or that the real one lacks, and can choose the wrong order."], "structure": {"cell": {"a": 3.883, "c": 12.933}, "sites": [["La", "2g", 0, 0, 0.358], ["La", "2h", 0.5, 0.5, 0.1592], ["Mg", "1a", 0, 0, 0], ["Ag", "1d", 0.5, 0.5, 0.5]], "relaxed_in": "r²SCAN", "starting_structure": "a calculated one from the Alexandria database"}, "values": {"filled_shells": {"La 5d": {"electrons_per_atom": 2.4, "centre_eV": -1.07, "lower_mark_eV": -2.9, "upper_mark_eV": -0.2}, "La 4f": {"electrons_per_atom": 0.1, "centre_eV": -0.74, "lower_mark_eV": -2.9, "upper_mark_eV": -0.1}, "Ag 4d": {"electrons_per_atom": 9.7, "centre_eV": -4.96, "lower_mark_eV": -5.1, "upper_mark_eV": -4.7}}, "states_at_the_fermi_level_per_eV_per_atom": 0.92, "mean_states_per_eV_per_atom_in_ranges_from_the_fermi_level": {"−1.5 to 0 eV": 1.07, "−0.3 to 0 eV": 1.0, "0 to 0.3 eV": 0.81, "0 to 1.5 eV": 1.38}, "shares_at_the_fermi_level_percent": {"La 5d": 73, "La 4f": 7, "Ag 4d": 1, "the rest": 18}, "states_at_the_fermi_level_per_eV_per_atom_of_its_element": {"La 5d": 1.01, "La 4f": 0.1, "Ag 4d": 0.077}}, "ground_state": {"method": "r²SCAN", "program": "our DFT code", "energy_above_hull_meV_per_atom": 12, "magnetic_order": "ferromagnetic", "kind_of_order_is_decided_in_this_method": false}, "notes_on_the_results": {"notes": ["Within 1.5 eV of the Fermi level the density of states, per eV and atom and averaged over about 0.1 eV, is highest (2.90) at the upper end of that range. Within 1.5 eV of the Fermi level it is lowest (0.71) at +0.25 eV."]}, "run_times": {"this_property": ["Our DFT code, r²SCAN single point with density of states (6 atoms, 243 k-points, 1,445-point k-mesh for the density of states, spin-polarised): 26 s on 16 vCPUs (AMD EPYC)."]}}